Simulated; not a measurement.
{"formula": "Ti2CS", "space_group": "P6_3/mmc", "property": "the elastic constants, and the bulk, shear and Young's moduli", "method": {"name": "small strains, starting from the crystal as relaxed in RPBE", "program": "our DFT code", "run_in": "RPBE", "as_run": ["Our DFT code strained the relaxed crystal, in RPBE."], "in_general": "The cell is strained slightly along each independent direction, its atoms are relaxed, and the elastic constants are read from the stresses, in the ground state's own method and magnetic order. The moduli are Hill's means for a dense polycrystal at 0 K. They say how a perfect crystal gives at first, and nothing of when it yields or breaks. Our DFT code, VASP or ABINIT gives the forces and stresses, and our own scripts fit the constants to them. Outside our DFT code they also relax the atoms, and they correct VASP's stress for its cutoff."}, "notes": ["Our DFT code strained the relaxed crystal, in RPBE."], "values": {"bulk_modulus_in_GPa": 168, "shear_modulus_in_GPa": 126, "Young's_modulus_in_GPa": 303}, "structure": {"cell": {"a": 3.227, "c": 11.338}, "sites": [["Ti", "4f", "1/3", "2/3", 0.5988], ["C", "2a", 0, 0, 0], ["S", "2c", "1/3", "2/3", 0.25]], "relaxed_in": "RPBE", "starting_structure": "a measured one from the Crystallography Open Database"}, "notes_on_the_results": {"notes": ["Elastic constants in GPa (atoms relaxed under strains of about 2%, x along a and y in the plane of a and b): C₁₁ = 315, C₁₂ = 89.8, C₁₃ = 92.2, C₃₃ = 336, C₄₄ = 147.", "A polycrystal, by Hill's mean: bulk modulus 168 GPa, shear modulus 126 GPa, Young's modulus 303 GPa, Poisson's ratio 0.20."]}, "run_times": {"this_calculation": ["Our DFT code, RPBE relaxation in a fixed cell for the elastic constants, 4 runs (8 atoms, 2,646 k-points): from 6 s (3 steps) to 78 s (5 steps) on 16 vCPUs, summing to 2.3 min."]}}